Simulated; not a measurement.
{"formula": "CaRhPd", "space_group": "Imma", "property": "Bader charges", "method": {"name": "r²SCAN, with Bader's analysis of the density", "program": "our DFT code", "known_error": "In our tests on over 100 crystals, our DFT code's and VASP's mean charges of an element differed by 0.01 e in the median, and by about 0.3 e at most, in perchlorates, where our DFT code's match a calculation with all the electrons."}, "notes": ["A Bader charge is not an oxidation state: in a salt it's usually smaller, and in an alloy it also counts how the atoms share the space.", "Our own script averages the atoms' charges, and gives any maximum of the density on a bond between two like atoms of a non-metal or metalloid to those atoms.", "Electrons between the atoms, as in an electride, count as an atom's unless the density has a maximum there."], "caution": "The crystal's structure or ground state is in some doubt; see the notes after the results.", "structure": {"cell": {"a": 5.263, "b": 5.388, "c": 7.667}, "sites": [["Ca", "4e", 0, 0.25, 0.6218], ["Rh", "4c", 0.25, 0.25, 0.25], ["Pd", "4a", 0, 0, 0]], "relaxed_in": "r²SCAN", "starting_structure": "a calculated one from the Alexandria database"}, "values": {"mean_charges_e": {"Ca": 1.36, "Rh": -0.69, "Pd": -0.67}, "mean_basin_volumes_Å3": {"Ca": 13.1, "Rh": 20.9, "Pd": 20.4}}, "ground_state": {"method": "r²SCAN", "program": "our DFT code", "energy_above_hull_meV_per_atom": 20, "magnetic_order": "ferromagnetic", "kind_of_order_is_decided_in_this_method": false}, "notes_on_the_results": {"notes": ["The remaining notes are on the crystal's structure and ground state.", "The magnetic order is undecided, since the lowest states are too close to rank with confidence. DFT often gives a metal weak moments that the real one lacks, so this one's may not be real."]}, "run_times": {"this_property": ["Our DFT code, r²SCAN single point with Bader charges (6 atoms, 10×10×10 k-mesh, spin-polarised): 24 s on 16 vCPUs (Intel Xeon)."]}}